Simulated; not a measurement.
{"formula": "NaGaOSe", "space_group": "Pmc2_1", "property": "band gap under pressure", "method": {"name": "r²SCAN, from cells of slightly less and more volume with the shape and atoms relaxed, at 0 K", "program": "dft", "known_error": "In our tests of r²SCAN on nine mostly stiff crystals without moments, the gap's dE/d ln V was on average 1.0 eV from the measured one and its dE/dP 7 meV per GPa, though a soft crystal's error per GPa can be many times that."}, "notes": ["The remaining notes are on the crystal's structure and ground state.", "The gap in r²SCAN is typically 20 to 30% too narrow, by our tests."], "caution": "Some of these results are doubtful; see the notes after them.", "values": {"gap_slope_with_pressure_meV_per_GPa": 58.1, "gap_slope_with_log_volume_eV": -2.15, "least_direct_gap_slope_with_log_volume_eV": -2.69, "hydrostatic_bulk_modulus_GPa": 37.0}, "structure": {"cell": {"a": 3.814, "b": 7.358, "c": 5.7}, "sites": [["Na", "2a", 0, 0.2226, 0], ["Ga", "2b", 0.5, 0.3855, 0.4085], ["O", "2b", 0.5, 0.4038, 0.082], ["Se", "2a", 0, 0.1982, 0.5059]], "relaxed_in": "r²SCAN", "starting_structure": "a calculated one from the Open Quantum Materials Database"}, "ground_state": {"method": "r²SCAN", "program": "dft", "energy_above_hull_meV_per_atom": 9, "band_gap_eV": 2.77, "magnetic_order": "none"}, "notes_on_the_results": {"notes": ["With 2% less and more volume (steps of 0.02 in ln V), and the shape and atoms relaxed, the pressure changes by +0.81 and −0.68 GPa, which is a bulk modulus of 37.0 GPa. Each 1% of volume changes a by 0.26%, b by 0.58% and c by 0.17%.", "The r²SCAN gap changes by +45 meV when squeezed and by −41 meV when stretched, so dE/d ln V is −2.15 eV and dE/dP is 58.1 meV per GPa.", "The least direct gap changes by +56 meV when squeezed and by −52 meV when stretched, so its dE/d ln V is −2.69 eV and its dE/dP is 72.7 meV per GPa.", "In this method a strain lowers the structure's energy, so it is mechanically unstable, and these results are for it with its symmetry kept."]}, "run_times": {"this_property": ["r²SCAN relaxation in a fixed cell, 6 runs (8 atoms, 240 k-points): from 6 s (2 steps) to 13 s (5 steps) on 16 vCPUs, summing to 56 s.", "r²SCAN single point with band energies, 3 runs (8 atoms): from 7 s (48 k-points, bands at 59 k-points) to 8 s (60 k-points, bands at 58 k-points) on 4 vCPUs (AMD EPYC), summing to 23 s.", "Together these used 16 vCPU-minutes."]}}